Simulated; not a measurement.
{"title": "Selective deposition: a molecule's loss from a full layer of MeSH [methanethiol] on bare TiN(100), by heat", "notation": "A star marks what is bound to the surface. Where an atom or a bond is called the face's, it may be the layer's.", "scope": "Only a few sorts of loss were searched, and “the by-product” is whatever leaves the layer. The molecule's going back as it came isn't among them. What a scission leaves on the metal wasn't followed further. No other isomer of what leaves was searched.", "series": [{"series": "Selective deposition: a molecule's loss from a layer of MeSH [methanethiol] on each surface, by heat", "what_changes": "the surface"}, {"series": "Selective deposition: a molecule's loss from a layer of each inhibitor on bare TiN(100), by heat", "what_changes": "the inhibitor"}], "method": {"slab": "The slab was cut from the bulk crystal, with 4 atomic layers. The lowest 2 are held at the bulk's places. Its pattern was then repeated in a wider cell. It carries a layer of CH₃S from MeSH, held by S–Ti bonds (MeSH → CH₃S* + ½ H₂), with 11 in the cell, or 6.2 per nm². Learned potentials proposed that packing, and it's full by our own criterion. For each sort of loss up to three molecules were tried, from the half that the potential finds better held (or the nearest pairs, for a disulfide), and the easiest is given. A weaker one may go sooner, and the last ones later. For this record DFT relaxed all but the 80 held atoms of the slab's 215 (Ti₈₀C₁₁H₃₃N₈₀S₁₁), in a periodic cell of 13.36 by 13.36 Å at 90° (1.78 nm²) that is 27.5 Å high.", "dft": "Plane-wave PAW DFT, with a cutoff of 510 eV (around which the plane waves fade out), a 2×2 mesh of k-points shifted from Γ by 0.5 and 0.5 of a step, Gaussian smearing of 0.2 eV and a dipole correction. Structures were converged on r²SCAN+rVV10's own forces, to 0.03 eV/Å unless a doubt says otherwise, by our optimiser, in which a learned potential only chooses the next point. Each energy is then a single point with a search for lower electronic states, magnetic ones included. The values in optB88-vdW, rev-vdW-DF2 and RPBE are such single points on r²SCAN+rVV10's structures, and not those methods' own minima or saddles. RPBE has no dispersion term, so can put a state that dispersion binds, as it does a large adsorbed molecule, far too high.", "search_for_reactions": "The sorts of reaction were chosen by rule, from the molecule's groups and the face's sites. Each was searched with the potential PET-MAD (PET-MAD-S 1.6, learned from r²SCAN without spin), with D3(BJ) added, from many conformers at a few sites of each kind, by climbing from half-made bonds and by driving them. DFT followed the likeliest paths of the likeliest sorts, going by their tops and by how firmly their products are held. A product is its own path's, and a lower one may lie at another site. A saddle has a negative curvature in DFT, and was followed down on both sides. No barrier was searched for between the layer and a path's own start. A lower path, or another reaction altogether, may exist.", "warnings": "The optimiser's points go through the program's interface for dynamics, which can warn of a trajectory's energy whenever the search jumps to an unrelated structure. A real change of electronic state at a given structure shows against its single point, and is then listed as a doubt.", "states": "All of these are r²SCAN+rVV10's, unless a key names another method. An atom's number is its place in the cell, and a bonded neighbour is any atom within about 1.3 times the sum of the covalent radii, which at a saddle can be a mere contact. Energies count from the surface before the step, with any arriving gas far away. An imaginary wavenumber is from DFT's curvature along a direction that the optimiser's model gave, so its size is a lower limit. The dipole is the whole cell's, and is positive where its positive end is on top. Lists of vibrations hold the other atoms still, and so can give a smaller imaginary one. Positions are those of the molecule and the atoms that hold it, with the vacuum along +z."}, "known_errors": ["This method's transition states missed our check against measurements: r²SCAN+rVV10 put 18 of 19, mostly of small molecules on silicon and metals, lower against the gas than experiments do, and was off by 0.38 eV on average (76% of their mean size, or 3.7 decades in a rate at 250 °C), and rev-vdW-DF2 by 0.30 eV (59%). A second check judged r²SCAN+rVV10's mean errors by pass marks that we fixed beforehand. Its measurements are mostly of small molecules, and its desorptions mostly of weakly bound ones, near 200 K. The 55 free-energy barriers to desorption from metals were 22% off, mostly too high, which passes, but is no better than guessing one value for all (rev-vdW-DF2 was 30% off, mostly too low, and misses). Without Au and Ag r²SCAN+rVV10's error is 32%, which would miss. The 31 on bare oxides and graphite were 18% off, which passes (rev-vdW-DF2 was 29% off, and misses). The 20 prefactors of desorption were 1.5 decades off, mostly too high, which only just passes, but is no better than guessing one value for all. The 16 free-energy barriers to a first reaction on metals were 26% off, mostly too low, which misses (rev-vdW-DF2 was 26% off, mostly too low, and misses). The 14 free-energy barriers to a layer's decomposition on metals were 51% off, mostly too high, which misses, and is no better than guessing one value for all (rev-vdW-DF2 was 50% off, and misses). The worst was four times too high, in a perfect layer that left its fragments no free site, and 3 more layers gave no value. The 10 chances that a precursor reacts at a collision were 4.2 decades off, too high in 8, which misses, and is no better than guessing one value for all (rev-vdW-DF2 was 4.0 decades off, too high in 8, and misses). About half of those references are our estimates from the dose that saturates a face, whereas the calculation is for its best site. The 12 chances that H₂ or CH₄ reacts at a collision with a metal were 1.6 decades off, too high in 12, which passes (rev-vdW-DF2 was 1.0 decades off, too high in 10, and passes). The 43 full layers' densities were 27% off, which misses. On metals the outcome was right for 42 of 43 molecules that react on heating, and 18 of 27 that leave whole, which misses. Another 5 of its slowest cases hadn't ended. No rate was checked for a precursor of Mo, Ru or Hf, on a native oxide, or for any precursor on a layer.", "Outside the rates, energies are electronic ones, extrapolated to no smearing, with no zero-point, thermal or entropy terms and no spin–orbit coupling. They hold for this slab and coverage, and the slab's size wasn't varied for this case.", "The layer is one small, perfect patch, and its neighbours' rearranging adds noise to every energy. A molecule beside a gap, a step or an earlier loss may go much sooner. One that has made further bonds to the face or to its neighbours, which this layer leaves out, may go much later.", "These are calculated steps on ideal slabs, and no forecast of whether or where a film grows, even where the methods agree. A rule that we built on such steps called 22 of 50 published cases of selective deposition rightly (44%), where always saying “no selectivity” gets 25."], "doubts": ["Some of these results are doubtful; see the notes after them."], "reactions": [{"sort": "S–C scission", "equation": "CH₃S* → CH₃* + S*", "reacting_bonds": {"where_the_path's_search_began": "with the C brought to a Ti atom bonded to five N, for the second molecule that was tried", "bonds_to_break": ["S212–C211"], "pairs_that_the_search_drew_together": ["C211–Ti127"]}, "outcome": "One saddle was found on the path.", "values": [{"quantity": "energy of the highest saddle, from the surface before it", "eV": {"r²SCAN+rVV10": 1.83, "optB88-vdW": 1.75, "rev-vdW-DF2": 1.8, "RPBE": 1.99}, "agreement": "The slab's 3 methods with dispersion agree on the sign, and span 0.08 eV, or 4% of r²SCAN+rVV10's value. RPBE, without dispersion, has the same sign as r²SCAN+rVV10."}, {"quantity": "reaction energy with all the products on the surface, from the surface before it", "eV": {"r²SCAN+rVV10": 0.93, "optB88-vdW": 1.03, "rev-vdW-DF2": 1.14, "RPBE": 1.22}, "agreement": "The slab's 3 methods with dispersion agree on the sign, and span 0.21 eV, or 23% of r²SCAN+rVV10's value. RPBE, without dispersion, has the same sign as r²SCAN+rVV10."}], "states": [{"state": "the path's start", "is": "a minimum", "energy_eV": 0.39, "lengths_Å": {"S212–C211": 1.81, "C211–Ti127": 3.47}, "other_bonds_since_the_reactants": "Ti131–S212 formed"}, {"state": "the saddle", "is": "a saddle", "energy_eV": 1.83, "lengths_Å": {"S212–C211": 2.32, "C211–Ti127": 3.41}, "imaginary_wavenumber_per_cm": 464, "bonded_neighbours_Å": {"Ti127": "N107 1.96, N150 2.04, N149 2.06, N144 2.09, N145 2.09", "C211": "H215 1.09, H213 1.09, H214 1.14, Ti126 2.36", "S212": "Ti132 2.37, Ti131 2.47"}, "bader_charges_e": {"Ti127": 1.92, "C211": -0.25, "S212": -0.63}, "work_function_eV": 3.67, "dipole_e_Å": -1.12, "other_bonds_since_the_reactants": "Ti126–C211, Ti126–H214 and Ti131–S212 formed"}, {"state": "the path's end", "is": "a minimum", "energy_eV": 0.93, "lengths_Å": {"S212–C211": 3.16, "C211–Ti127": 3.55}, "bonded_neighbours_Å": {"Ti127": "N107 1.96, N149 2.05, N150 2.05, N144 2.09, N145 2.10", "C211": "H215 1.09, H214 1.09, H213 1.09, Ti126 2.11", "S212": "Ti131 2.33, Ti132 2.35"}, "bader_charges_e": {"Ti127": 1.93, "C211": -0.41, "S212": -0.82}, "work_function_eV": 3.77, "dipole_e_Å": -1.23, "other_bonds_since_the_reactants": "Ti126–C211 and Ti131–S212 formed, and N111–Ti131 parted"}], "vibrations_at_its_top": {"method": "r²SCAN+rVV10, harmonic, with imaginary wavenumbers written as negative", "moving_atoms": "CH3STi", "zero_point_energy_less_the_reactants_eV": -0.09, "wavenumbers_per_cm": [3161, 3080, 2546, 1491, 1328, 1233, 812, 654, 320, 304, 285, 270, 260, 231, 193, 188, 166, -453]}, "positions_Å": {"the saddle": "N107 9.36 1.33 10.23; Ti126 6.73 0.01 12.39; Ti127 9.37 1.31 12.19; Ti131 8.02 -2.67 12.69; Ti132 10.65 -1.42 13.00; N144 7.40 2.01 12.29; N145 10.04 3.29 12.27; N149 8.73 -0.65 12.21; N150 11.30 0.65 12.25; C211 7.36 0.10 14.66; S212 8.98 -1.56 14.68; H213 8.01 0.95 14.84; H214 6.38 0.51 14.26; H215 7.04 -0.32 15.61", "the path's end": "N107 9.35 1.33 10.24; Ti126 6.68 0.02 12.49; Ti127 9.35 1.30 12.19; Ti131 8.06 -2.65 12.82; Ti132 10.70 -1.43 13.02; N144 7.39 2.04 12.27; N145 10.03 3.29 12.27; N149 8.69 -0.64 12.27; N150 11.29 0.64 12.26; C211 6.88 0.35 14.57; S212 9.14 -1.86 14.73; H213 7.88 0.71 14.82; H214 6.14 1.11 14.82; H215 6.68 -0.54 15.16"}}], "rates": {"about": "Rates are by transition-state theory, from each named method's energies on r²SCAN+rVV10's structures, with a value for each temperature. The spread is the range of the methods' logarithms. rev-vdW-DF2 and optB88-vdW are close kin, so their agreement shows little. Gases are ideal, with their translation, rigid rotation, symmetry number and spin. Calculated vibrations are r²SCAN+rVV10's harmonic ones, of the whole molecule and of the surface's light atoms that it engages. A small imaginary one counts as real, and any under 50 cm⁻¹ is raised to that. Estimated vibrations come from a rule of ours, which turns a gas's rigid motions into soft vibrations and is fitted to calculated ones, so their prefactors are only typical ones. On 919 calculated states, most of them outside that fit, it misses the free energy's thermal part by 12% on average (about 13-fold in a rate at 280 °C), and by far more with bulky ligands, so it's shifted to match a like calculated state where there is one. “At once” marks a constant over kT/h, about 10¹³ s⁻¹, where this theory fails and no spread is given. A reaction's rate is how fast an unreacted site is converted for good, if that were its only reaction. A product can fall back until its by-product leaves, or until a further step uses it up, which is assumed to take a second. Only the time that a site spends unreacted is counted, so a rate can exceed that step's. Tunnelling, other conformers and a weakly bound molecule's free gliding are left out, so the spread isn't the whole error. These are single steps on an ideal face, and not rates of growth.", "celsius": [150, 250, 350, 450], "reactions": [{"equation": "CH₃S* → CH₃* + S*", "note": "By r²SCAN+rVV10 at 150 °C its product mostly falls back, so its rate rests on the assumed further step, and would be higher if that is quicker, as when its parts move apart on the metal or one of them desorbs.", "vibrations": "calculated and estimated", "over_its_transition_state": {"log10_prefactor_per_second_at_250_C": 12.5, "arrhenius_activation_energy_eV_at_250_C": {"r²SCAN+rVV10": 1.76, "rev-vdW-DF2": 1.74, "optB88-vdW": 1.69}, "log10_rate_constant_per_second": {"r²SCAN+rVV10": [-8.5, -4.5, -1.8, 0.2], "rev-vdW-DF2": [-8.2, -4.3, -1.6, 0.4], "optB88-vdW": [-7.6, -3.8, -1.2, 0.7], "spread": [0.9, 0.7, 0.6, 0.5]}}, "log10_reverse_rate_constant_per_second": {"r²SCAN+rVV10": [2.2, 4.3, 5.8, 6.9], "rev-vdW-DF2": [5.1, 6.7, 7.8, 8.6], "optB88-vdW": [4.3, 6.0, 7.2, 8.1], "spread": [2.9, 2.4, 2.0, 1.7]}, "log10_rate_of_first_reaching_its_product_per_site_per_second": {"r²SCAN+rVV10": [-8.5, -4.5, -1.8, 0.2], "rev-vdW-DF2": [-8.2, -4.3, -1.6, 0.4], "optB88-vdW": [-7.6, -3.8, -1.2, 0.7], "spread": [0.9, 0.7, 0.6, 0.5]}, "log10_rate_per_site_per_second": {"r²SCAN+rVV10": [-10.7, -8.9, -7.6, -6.7], "rev-vdW-DF2": [-13.3, -11.0, -9.4, -8.2], "optB88-vdW": [-11.9, -9.8, -8.4, -7.4], "spread": [2.6, 2.1, 1.8, 1.5]}}]}, "notes_on_the_results": {"doubts": ["In CH₃S* → CH₃* + S* nothing was followed to the gas. Its products lie where the path ended, which may be far above their lowest places. So the molecule may decompose nearly as fast as it crosses that top."]}, "run_times": ["r²SCAN+rVV10 relaxation, with the learned potential PET-MAD choosing the steps (215 atoms): 203 s on 16 vCPUs (AMD EPYC).", "r²SCAN+rVV10 single point, with a search for lower electronic states, 4 runs (215 atoms): 1,035 to 3,758 s each on 16 vCPUs (AMD EPYC, Intel Xeon).", "search for the step's paths with the learned potential PET-MAD and D3(BJ) (215 atoms): 2,693 s on 32 vCPUs (AMD EPYC).", "r²SCAN+rVV10 search for saddles and their ends in the DFT code, with the learned potential PET-MAD choosing the steps (215 atoms): 11,707 s on 16 vCPUs (Intel Xeon).", "rev-vdW-DF2 single point, with a search for lower electronic states (215 atoms): 401 s on 16 vCPUs (Intel Xeon).", "optB88-vdW single point, with a search for lower electronic states (215 atoms): 1,712 s on 16 vCPUs (Intel Xeon).", "RPBE single point, with a search for lower electronic states (215 atoms): 469 s on 16 vCPUs (AMD EPYC).", "rev-vdW-DF2 single points on 2 structures in the DFT code, with a search for lower electronic states (215 atoms): 1,732 s on 16 vCPUs (Intel Xeon).", "optB88-vdW single points on 2 structures in the DFT code, with a search for lower electronic states (215 atoms): 3,756 s on 16 vCPUs (Intel Xeon).", "RPBE single points on 2 structures in the DFT code, with a search for lower electronic states (215 atoms): 844 s on 16 vCPUs (AMD EPYC).", "r²SCAN+rVV10 force constants by finite differences in the DFT code, 2 runs (215 atoms): 2,415 to 4,214 s each on 16 vCPUs (AMD EPYC, Intel Xeon)."]}